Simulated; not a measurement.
{"formula": "Sr2NiTiO6", "space_group": "Fm-3m", "property": "band gap", "method": {"name": "HSE06, without phonons or spin–orbit coupling, but for the values that name the coupling", "program": "dft", "known_error": "In our tests on eight compounds of Cr, Fe, Co or Ni without moments, HSE06's gap was always wider than the measured one, by 0.5 to 2.3 eV, about as much as it lay above plain r²SCAN's."}, "notes": ["If this gap lies between the filled and the empty d levels of Ni, HSE06 may overstate it, since in pyrite it sets such levels over 1 eV farther apart than GW does (Zhang and Jiang, 2021, Front. Chem. 9, 747972)."], "structure": {"cell": {"a": 7.644}, "sites": [["Sr", "8c", 0.25, 0.25, 0.25], ["Ni", "4a", 0, 0, 0], ["Ti", "4b", 0.5, 0.5, 0.5], ["O", "24e", 0.2453, 0, 0]], "relaxed_in": "r²SCAN+U (U = 2.4 eV on Ni and 1.4 eV on Ti)", "starting_structure": "a calculated one from the Alexandria database"}, "values": {"band_gap_eV": 1.62, "gap_type": "direct", "valence_top_at": "Γ", "conduction_bottom_at": "Γ", "least_direct_gap_eV": 1.62, "band_gap_with_spin_orbit_eV": 1.61}, "ground_state": {"method": "r²SCAN+U", "program": "dft", "energy_above_hull_meV_per_atom": 68, "band_gap_eV": 0.55, "magnetic_order": "none"}, "notes_on_the_results": {"notes": ["The gap with spin–orbit coupling is HSE06's, less the 0.01 eV that the coupling takes from the gap in r²SCAN on this structure."]}, "run_times": {"this_property": ["HSE06 single point with band energies (10 atoms, 5×5×5 k-mesh, bands at 2 k-points): 11 s on 16 vCPUs (AMD EPYC).", "r²SCAN single point, 2 runs (10 atoms): 6 s (5×5×5 k-mesh) and 7 s (7×7×7 k-mesh) on 4 vCPUs (AMD EPYC).", "r²SCAN single point with band energies, 2 runs (10 atoms, 6×6×6 k-mesh): 5 s (bands at 6 k-points) and 8 s (bands at 46 k-points) on 4 vCPUs (AMD EPYC).", "r²SCAN+SOC single point with band energies (10 atoms, 5×5×5 k-mesh, with a search for the band edges over many further k-points): 6 s on 16 vCPUs (AMD EPYC).", "Together these used 6.3 vCPU-minutes.", "Of these, the runs added for a hybrid functional (methods run: HSE06) used 2.9 vCPU-minutes.", "Of these, the runs added for a study of the band edges with spin–orbit coupling (methods run: r²SCAN, r²SCAN+SOC) used 3.3 vCPU-minutes.", "A calculation may also rest on runs that weren't added for it."]}}